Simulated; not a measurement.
{"formula": "MnPd5S", "space_group": "P4/mmm", "property": "magnetic ground state among collinear orders", "method": {"name": "r²SCAN", "program": "dft", "known_error": "On metals of V to Ni other than oxides and halides in our tests, it told rightly whether a magnet has a net moment or is an antiferromagnet in 82 of 96, made strong magnets' net moments 14% too large on average, and gave moments to 13 of 22 that have no magnetic order. Its competing phases and elements may have used any of our builds. Put on one zero, their energies agreed within 0.13 meV per atom in nine of ten, but about one magnetic run in fifty ended in another state."}, "notes": ["The moments are spins alone, and a site's is that within a sphere whose radius is about 0.4 of its atom's shortest bond.", "A label such as Pd1 counts that element's sites, in the structure's order.", "Plain r²SCAN's moments in the antiferromagnetic metals that we tested were about right where the measured ones are large, but 1 to 2 μB too high where those are about 2 μB or less. Plain r²SCAN also gives moments, small or large, to many metals that have no magnetic order."], "caution": "Some of these results are doubtful; see the notes after them.", "structure": {"cell": {"a": 3.936, "c": 6.856}, "sites": [["Mn", "1a", 0, 0, 0], ["Pd", "1c", 0.5, 0.5, 0], ["Pd", "4i", 0, 0.5, 0.2867], ["S", "1d", 0.5, 0.5, 0.5]], "relaxed_in": "r²SCAN", "starting_structure": "a calculated one, made by putting other elements into a structure from the Materials Project or the Crystallography Open Database and relaxing it with the learned potential PET-OMat"}, "values": {"magnetic_order": "antiferromagnetic", "kind_of_order_is_decided_in_this_method": true, "net_moment_μB_per_formula_unit": 0.0, "site_moments_μB": {"Mn": [4.31, -4.31], "Pd1": [0.12, -0.12], "Pd2": [0.1, -0.1]}, "list_of_orders": [{"order": "the ground state's order (spins opposed in none of the Mn–Mn pairs at 3.94 Å and all at 6.86 Å)", "energy_meV_per_magnetic_atom": -9.2}, {"order": "parallel spins", "energy_meV_per_magnetic_atom": 0}, {"order": "spins opposed in half of the Mn–Mn pairs at 3.94 Å and none at 6.86 Å", "energy_meV_per_magnetic_atom": 3.4}, {"order": "spins opposed in half of the Mn–Mn pairs at 3.94 Å and all at 6.86 Å", "energy_meV_per_magnetic_atom": 6.4}, {"order": "spins opposed in all of the Mn–Mn pairs at 3.94 Å and all at 6.86 Å", "energy_meV_per_magnetic_atom": 23}]}, "ground_state": {"method": "r²SCAN", "program": "dft", "energy_above_hull_meV_per_atom": 0}, "notes_on_the_results": {"notes": ["By their coarse meshes of k-points, the list's energies can be several meV off.", "Spins are parallel out to 5.57 Å, and opposed in all of the Mn–Mn pairs at 6.86 Å and in none at 7.87 Å. The spins form alternating (001) layers, 6.9 Å apart.", "This is the lowest state found from six collinear starts. The list's distances and energies, per Mn, are from rougher runs with fewer k-points, on the structure relaxed from parallel spins. With the full k-points, and relaxed only where that promised a gain, this state lies 6.7 meV per Mn below parallel spins. Relaxing this order promised next to no gain, so its structure is the one to which the parallel start relaxed. The list leaves out further states, from +32 up."]}}